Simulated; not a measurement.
{"formula": "ZnNiCr4O8", "space_group": "Cm", "property": "altermagnetism and spin splitting", "method": {"name": "r²SCAN+U (U = 2.4 eV on Ni and 1 eV on Cr)", "program": "dft", "known_error": "Its classing of a given order agreed with a second analysis for all 137 antiferromagnets in our tests, so it is as sure as the calculated order and structure."}, "notes": ["These values belong to the calculated collinear order, which may well not be the real one, and another order would have others.", "The remaining notes are on the crystal's structure and ground state.", "In our tests on oxides, the gap in r²SCAN with a U missed measured ones by 0.5 eV on average, and was about as often too wide as too narrow.", "r²SCAN+U can choose the wrong magnetic order, or give one to a crystal that really has none.", "With a U, an order of the d orbitals can distort a crystal far more than it really does."], "caution": "The crystal's structure or ground state is in some doubt; see the notes after the results.", "structure": {"cell": {"a": 10.109, "b": 5.887, "c": 5.904, "beta": 124.57}, "sites": [["Zn", "2a", 0, 0, 0], ["Ni", "2a", 0.2515, 0, 0.7594], ["Cr", "2a", 0.6249, 0, 0.3791], ["Cr", "2a", 0.6251, 0, 0.8763], ["Cr", "4b", 0.3739, 0.2506, 0.3767], ["O", "2a", 0.3844, 0, 0.6124], ["O", "2a", 0.3877, 0, 0.1665], ["O", "2a", 0.8634, 0, 0.1376], ["O", "2a", 0.8638, 0, 0.5939], ["O", "4b", 0.1123, 0.2701, 0.6133], ["O", "4b", 0.1343, 0.274, 0.1357]], "relaxed_in": "r²SCAN+U (U = 2.4 eV on Ni and 1 eV on Cr)", "starting_structure": "a calculated one from the Materials Project"}, "values": {"is_altermagnet": false, "largest_spin_moment_within_a_sphere_μB": 2.43}, "ground_state": {"method": "r²SCAN+U", "program": "dft", "energy_above_hull_meV_per_atom": 12, "magnetic_order": "antiferromagnetic", "kind_of_order_is_decided_in_this_method": false}, "notes_on_the_results": {"notes": ["In the calculated order, spins are opposed in all of the Cr1–Cr3 pairs at 2.92 Å and in all of the Cr1–Cr2 pairs at 2.93 Å. An element's sites are numbered as they come in the structure. The real crystal's pattern can be another.", "It isn't an altermagnet, since a translation takes one spin's atoms to the other's, which makes the two spins' bands the same at every k-point. None of the orders that were searched is one.", "The remaining notes are on the crystal's structure and ground state.", "The crystal's relaxation began in space group F-43m with 14 atoms in the primitive cell, and didn't keep that symmetry.", "The magnetic order is undecided, since the lowest states are too close to rank with confidence.", "The magnetic order is in doubt, since the runs that ranked the orders may have filled the orbitals differently."]}}